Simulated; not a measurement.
{"formula": "KErIn2Br6", "space_group": "R3", "property": "band gap", "method": {"name": "HSE06, without phonons or spin–orbit coupling", "program": "our DFT code"}, "notes": ["HSE06's band edges were sought on its k-mesh, at points where the ground state's bands lie at or near their edges, and where its own levels pointed to a narrower gap. So a place that symmetry doesn't fix is usually taken from those bands, and is only rough.", "Real 4f levels can lie within the gap, and absorb light below it.", "The gap with spin–orbit coupling isn't calculated, since our PAW files with 4f electrons in the core are only scalar-relativistic.", "Spin–orbit coupling, which is left out, may narrow this gap.", "Coordinates of k are in the reciprocal axes of the conventional cell.", "The remaining notes are on the crystal's structure and ground state.", "Er is calculated as trivalent, with its 4f electrons held in the core, so their moment and levels are left out. Its PAW file is pslibrary's, regenerated with an added f projector that was set by agreement with VASP."], "caution": "The crystal's structure or ground state is in some doubt; see the notes after the results.", "structure": {"cell": {"a": 8.149, "c": 18.417}, "sites": [["K", "3a", 0, 0, 0], ["Er", "3a", 0, 0, 0.4858], ["In", "3a", 0, 0, 0.2608], ["In", "3a", 0, 0, 0.7756], ["Br", "9b", 0.0207, 0.4144, 0.23], ["Br", "9b", 0.0758, 0.682, 0.0575]], "relaxed_in": "r²SCAN+rVV10", "starting_structure": "a calculated one from the Alexandria database"}, "values": {"band_gap_eV": 4.04, "gap_type": "indirect", "valence_top_at": "zone-boundary point k = (0, 0, 1.5)", "conduction_bottom_at": "near k = (0.5, −0.37, 0.94)", "least_direct_gap_eV": 4.16, "least_direct_gap_at": "zone-boundary point k = (0, 0, 1.5)", "band_gap_with_spin_orbit_eV": null}, "ground_state": {"method": "r²SCAN+rVV10", "program": "our DFT code", "energy_above_hull_meV_per_atom": 43, "band_gap_eV": 3.53, "magnetic_order_without_4f_moments": "none"}, "notes_on_the_results": {"notes": ["The remaining notes are on the crystal's structure and ground state.", "The crystal's relaxation moved far from the starting structure."], "on_the_method": {"known_error": "In our tests on ten ionic halides to which it gave 4 to 6 eV, HSE06 was 1.1 to 2.6 eV narrower than the measured band gap."}}, "run_times": {"this_property": ["Our DFT code, HSE06 single point with band energies (10 atoms, 16 k-points, bands at 3 k-points): 58 s on 16 vCPUs (Intel Xeon)."]}}